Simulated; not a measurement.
{"formula": "La2ScMg3", "space_group": "P4/mmm", "property": "plasma frequency and Fermi velocity", "method": {"name": "r²SCAN", "program": "The DFT code and BoltzTraP2 26.3.1", "known_error": "In our tests on 28 metals, its plasma frequencies missed the measured ones by 13% in the median and were mostly too high, most of all in the magnets Fe and FeSn, at 1.7 and 2.6 times the measured."}, "notes": ["BoltzTraP2 interpolated the bands from 450 irreducible k-points. The sums over the Fermi surface are at 300 K, without spin–orbit coupling. The plasma frequency is Drude's, unscreened. All electrons are taken to have one mean free path λ, which isn't calculated. Correlations that make electrons heavier are left out.", "These are the figures of the magnetic order that is given, and can change much with that order."], "caution": "The crystal's structure or ground state is in some doubt; see the notes after the results.", "structure": {"cell": {"a": 3.671, "c": 12.726}, "sites": [["La", "2g", 0, 0, 0.3166], ["Sc", "1a", 0, 0, 0], ["Mg", "1d", 0.5, 0.5, 0.5], ["Mg", "2h", 0.5, 0.5, 0.1357]], "relaxed_in": "r²SCAN", "starting_structure": "a calculated one from the Alexandria database"}, "values": {"plasma_frequency_eV": 2.59, "rms_fermi_velocity_1e5_m_per_s": 2.81, "resistivity_times_mean_free_path_1e-16_ohm_m2": 23.3, "lowest_plasma_frequency_eV": 2.17, "highest_plasma_frequency_eV": 2.77, "resistivity_times_mean_free_path_along_best_axis_1e-16_ohm_m2": 20.3, "resistivity_times_mean_free_path_along_worst_axis_1e-16_ohm_m2": 33.1}, "ground_state": {"method": "r²SCAN", "program": "dft", "energy_above_hull_meV_per_atom": 45, "magnetic_order": "antiferromagnetic", "kind_of_order_is_decided_in_this_method": false}, "notes_on_the_results": {"notes": ["The plasma frequency is 2.77 eV in the ab plane and 2.17 along c, with a root mean square of 2.59. On their own k-mesh, these sums have 0.93 states per eV and atom at the Fermi level.", "The resistivity times λ is 20.3 × 10⁻¹⁶ Ω m² in the ab plane and 33.1 along c, with a harmonic mean of 23.3.", "The remaining notes are on the crystal's structure and ground state.", "The magnetic order is undecided, since the lowest states are too close to rank with confidence. DFT often gives a metal weak moments that the real one lacks, so this one's may not be real."]}, "run_times": {"this_property": ["r²SCAN single point with band energies, 7 runs (12 atoms, 256 k-points, spin-polarised): from 22 s (bands at 42 k-points) to 69 s (bands at 320 k-points) on 16 vCPUs (AMD EPYC), summing to 5.3 min.", "BoltzTraP2, band interpolation and Boltzmann transport, 4 runs (12 atoms, 24 bands): from 5 s (42 irreducible k-points) to 7 s (450 irreducible k-points) on 4 vCPUs (AMD EPYC), summing to 24 s.", "Together these used 87 vCPU-minutes."]}}